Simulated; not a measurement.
{"material": "amorphous Si₈₅Ti₉Y₆ oxide", "family": "silicate, aluminate and oxynitride glasses", "design": {"Al": 0, "Mg": 0, "Sr": 0, "La": 0, "Y": 6, "Sc": 0, "Ta": 0, "Ti": 9, "nitrogen": 0}, "nominal_atomic_percent": {"Si": 28.62, "Ti": 3.03, "Y": 2.02, "O": 66.33}, "method": "A learned potential (a NEP fitted to r²SCAN) cooled 16 melts of about 399 atoms from 4026 K at 7 K/ps in LAMMPS. Anions were kept from pairing in the melts, and any percentage of N in the name is of the anions. The densities and neighbours are the potential's, at 300 K, over the 16 that stayed amorphous. The mean coordination counts the anions around a cation, which lie within 2.1 Å of Si, 2.55 Å of Ti and 3 Å of Y. The neighbours are counted in the same way. The rest are means over small cells, which the potential quenched faster. r²SCAN in the DFT code relaxed the atoms without spin, in a cell whose volume the potential had set, and HSE06 was run on the result. A gap lies between a cell's highest filled and lowest empty levels at Γ, so tail and defect states count. The formation energy is from the elements' crystals and O₂ and N₂ molecules, with no correction. The quench is many orders of magnitude faster than any real melt's, and the glass has no hydrogen or pores, so a deposited film may be denser or lighter. This composition may crystallise or unmix when it is really melted.", "check_against_measurements": {"summary": "This method's density was compared with 56 measurements on bulk silicate, aluminate and oxynitride glasses, of which 23 were new after the potential's last refit. It was 4% low on average and 11% low at worst, in the only glass with Ta, and a change between two glasses was off by 3.7% (root mean square). Only one glass had Ti, and every one with nitrogen also had Mg, Sr, Sc, Y or La. The number density is the same quantity over the known mean mass, so it has the same errors. No deposited film was compared, and nor was any gap, formation energy or coordination number.", "properties": {"density": {"bar": "met", "least_change_taken_as_resolved": "8%"}, "number density": {"bar": "met", "least_change_taken_as_resolved": "8%"}}}, "density_g_per_cm3": {"mean": 2.367, "standard_error": 0.012}, "atoms_per_nm3": {"mean": 65.12, "standard_error": 0.323}, "mean_coordination": {"mean": 4.134, "standard_error": 0.006}, "formation_energy_ev_per_atom": {"mean": -2.992, "standard_error": 0.008}, "r2scan_gap_ev": {"mean": 3.319, "standard_error": 0.185}, "hse06_gap_ev": {"mean": 4.636, "standard_error": 0.194}, "each_glass_density_g_per_cm3": [2.401, 2.326, 2.428, 2.304, 2.409, 2.368, 2.275, 2.373, 2.331, 2.365, 2.415, 2.379, 2.381, 2.393, 2.299, 2.422], "neighbours": {"Si": {"O": {"number": 4.001, "distance_angstrom": 1.625}}, "Ti": {"O": {"number": 4.299, "distance_angstrom": 1.868}}, "Y": {"O": {"number": 5.781, "distance_angstrom": 2.348}}}, "small_cells": {"asked": 6, "relaxed": 6, "with_hse06": 6, "whose_relaxation_ended_early": 0, "with_crystalline_order": 0}, "run_times": ["a learned potential's quench at 7 K/ps in LAMMPS, 4 melts to a run, 4 runs (398 to 401 atoms): 2,760 to 3,850 s each on 4 vCPUs (AMD EPYC).", "a learned potential's quench of 6 small cells in LAMMPS (80 atoms): 208 s on 4 vCPUs (AMD EPYC).", "r²SCAN relaxation, 6 runs (80 atoms): 38 to 82 s each on 16 vCPUs (Intel Xeon).", "r²SCAN single point, 6 runs (80 atoms): 7 to 19 s each on 16 vCPUs (Intel Xeon).", "HSE06 single point, 6 runs (80 atoms): 26 to 33 s each on 16 vCPUs (Intel Xeon)."]}